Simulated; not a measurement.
{"material": "amorphous Sr₀.₇Al₀.₃O₀.₉₉N₀.₁₁ on Ge", "family": "amorphous insulators on silicon, germanium and other cubic channels", "design": {"channel": "Ge", "host": "Sr", "guest": "Al", "share": 0.3, "nitrogen": 0.1}, "what": "one periodic stack of amorphous Sr₀.₇Al₀.₃O₀.₉₉N₀.₁₁ and Ge(001), with two interfaces", "formula": "Al19Sr45Ge88N9O76", "method": "A stack is periodic, with two abrupt interfaces on Ge(001), and has no native oxide, interlayer, hydrogen or fixed charge. The insulator has just enough extra anions to take the electrons of the faces' cut bonds. The insulator was melted and quenched between the faces by the learned potential PET-MAD, with every mass set to 25 u, under restraints that keep the channel whole, its back bonds free of anions, the anions apart and the film unpolarised. Then r²SCAN relaxed it for up to about eight steps at one k-point, with the channel's inner planes held, and lined up the two sides by the potentials at their atoms. The insulator's edges are medians over 6 cells of the glass alone, which PET-MAD quenched and r²SCAN relaxed. They are from PBE0 with 1/ε∞ of exact exchange, in one snapshot of PET-MAD's zero-point and 300 K vibrations. The channel's edges are HSE06's at r²SCAN's lattice, with the valence edge raised as spin–orbit coupling raises r²SCAN's. The code is our DFT code, but for the channel's lattice and spin–orbit shift and the glass's ε∞, which are VASP's.", "check_against_measurements": {"summary": "This method failed its check, against internal photoemission from one group on 12 channels and photoemission from seven groups on silicon. Between channels, a change in the insulator's conduction edge over the channel's valence edge was 0.68 eV off (root mean square), where 0.5 was allowed and predicting no change gives 0.70. A change of insulator was 0.69 eV off for electrons, against 0.64, and 0.87 for holes, against 0.92. Without silica, both were about twice as far off as predicting no change. Against internal photoemission, the conduction edges of insulators other than silica lay 0.5 eV too low on silicon, on average, and 0.5 eV too high on germanium. Barriers for holes were 0.7 eV too high on average, and Al₂O₃'s and HfO₂'s on silicon 0.9 to 2.3 eV too high. Nine of the alloy channels weren't compared, SiGe among them. The channel's gap, which the barrier for electrons subtracts, is unchecked, as are the density, the permittivity and the bonds.", "properties": {}}, "caveats": ["The potential feels no long-range field, and it sets where the ions near the interface end up, and so the interface's dipole. Melting eight pairs again in r²SCAN moved their mean barriers by up to 0.7 eV, and the standard errors leave that out.", "A stack has a gap if r²SCAN gives it over 0.3 eV at its one k-point. The others are averaged in, and the mean is unsound if they are the majority.", "By our own rule, a cell is partly crystallised if its cations' strongest Bragg peak is over half a perfect crystal's. Glassy ones have 0.15 to 0.4 of it, and some lie between.", "The hybrid's gaps of these glasses can miss those of real films by about 2 eV either way. Silica's is 9.9 eV against a measured 8.9 (Afanas'ev and Stesmans, 2000)."], "this_stack": {"electron_barrier_ev": 2.052, "hole_barrier_ev": 1.366, "r2scan_gap_at_one_k_point_ev": 0.462}, "mean_of_all_stacks": {"electron_barrier_ev": 1.795, "hole_barrier_ev": 1.622, "percent_with_a_gap": 50.0}, "partly_crystallised": false, "strongest_bragg_peak_of_the_cations": 0.151, "mean_atom_of_the_channel_faces": {"bonds_to_insulator_anions": 2.0, "bonds_to_insulator_cations": 0.0, "bonds_along_the_face": 0.0, "share_with_under_four_bonds": 0.062}, "largest_force_left_ev_angstrom": 0.149, "quench_ps": 13.8, "structure_from_learned_potential": {"lattice_angstrom": [[11.361, 0.0, 0.0], [0.0, 11.361, 0.0], [0.0, 0.0, 36.07]], "sites_fractional": [["Ge", 0.0062, 0.0056, 0.4009], ["Ge", 0.2415, 0.2218, 0.4013], ["Ge", 0.9965, 0.4561, 0.3902], ["Ge", 0.2738, 0.7657, 0.3958], ["Ge", 0.4953, 0.9786, 0.3901], ["Ge", 0.7718, 0.2769, 0.3989], ["Ge", 0.4768, 0.5061, 0.3931], ["Ge", 0.7928, 0.7672, 0.3887], ["Ge", 0.1393, 0.3494, 0.3529], ["Ge", 0.3727, 0.1222, 0.3554], ["Ge", 0.1297, 0.8811, 0.3577], ["Ge", 0.3703, 0.6327, 0.3508], ["Ge", 0.6195, 0.3736, 0.3581], ["Ge", 0.8743, 0.1262, 0.3589], ["Ge", 0.6363, 0.8691, 0.3524], ["Ge", 0.8868, 0.6099, 0.3531], ["Ge", 0.9969, 0.2432, 0.3154], ["Ge", 0.2508, 0.9988, 0.3152], ["Ge", 0.0063, 0.7508, 0.3167], ["Ge", 0.2473, 0.4967, 0.3152], ["Ge", 0.5001, 0.2491, 0.3167], ["Ge", 0.7544, 0.0043, 0.316], ["Ge", 0.5038, 0.7506, 0.3139], ["Ge", 0.7452, 0.4962, 0.3163], ["Ge", 0.125, 0.125, 0.2756], ["Ge", 0.375, 0.375, 0.2756], ["Ge", 0.125, 0.625, 0.2756], ["Ge", 0.375, 0.875, 0.2756], ["Ge", 0.625, 0.125, 0.2756], ["Ge", 0.875, 0.375, 0.2756], ["Ge", 0.625, 0.625, 0.2756], ["Ge", 0.875, 0.875, 0.2756], ["Ge", 0.0, 0.0, 0.2362], ["Ge", 0.25, 0.25, 0.2362], ["Ge", 0.0, 0.5, 0.2362], ["Ge", 0.25, 0.75, 0.2362], ["Ge", 0.5, 0.0, 0.2362], ["Ge", 0.75, 0.25, 0.2362], ["Ge", 0.5, 0.5, 0.2362], ["Ge", 0.75, 0.75, 0.2362], ["Ge", 0.125, 0.375, 0.1969], ["Ge", 0.375, 0.125, 0.1969], ["Ge", 0.125, 0.875, 0.1969], ["Ge", 0.375, 0.625, 0.1969], ["Ge", 0.625, 0.375, 0.1969], ["Ge", 0.875, 0.125, 0.1969], ["Ge", 0.625, 0.875, 0.1969], ["Ge", 0.875, 0.625, 0.1969], ["Ge", 0.0, 0.25, 0.1575], ["Ge", 0.25, 0.0, 0.1575], ["Ge", 0.0, 0.75, 0.1575], ["Ge", 0.25, 0.5, 0.1575], ["Ge", 0.5, 0.25, 0.1575], ["Ge", 0.75, 0.0, 0.1575], ["Ge", 0.5, 0.75, 0.1575], ["Ge", 0.75, 0.5, 0.1575], ["Ge", 0.125, 0.125, 0.1181], ["Ge", 0.375, 0.375, 0.1181], ["Ge", 0.125, 0.625, 0.1181], ["Ge", 0.375, 0.875, 0.1181], ["Ge", 0.625, 0.125, 0.1181], ["Ge", 0.875, 0.375, 0.1181], ["Ge", 0.625, 0.625, 0.1181], ["Ge", 0.875, 0.875, 0.1181], ["Ge", 0.0025, 0.0002, 0.078], ["Ge", 0.2501, 0.2488, 0.077], ["Ge", 0.9967, 0.51, 0.0768], ["Ge", 0.2474, 0.7473, 0.0777], ["Ge", 0.493, 0.0123, 0.0786], ["Ge", 0.7427, 0.2546, 0.0789], ["Ge", 0.4996, 0.5009, 0.0761], ["Ge", 0.7502, 0.7485, 0.0775], ["Ge", 0.1307, 0.3856, 0.0394], ["Ge", 0.3685, 0.1255, 0.0337], ["Ge", 0.1273, 0.8736, 0.0379], ["Ge", 0.3665, 0.6211, 0.036], ["Ge", 0.6258, 0.3767, 0.0356], ["Ge", 0.8689, 0.1286, 0.0423], ["Ge", 0.6222, 0.8862, 0.0433], ["Ge", 0.8684, 0.6264, 0.0337], ["Ge", 0.9723, 0.2819, 0.0086], ["Ge", 0.256, 0.9791, 0.9934], ["Ge", 0.9834, 0.7762, 0.9965], ["Ge", 0.2696, 0.4724, 0.9926], ["Ge", 0.4861, 0.2674, 0.9951], ["Ge", 0.7651, 0.9886, 0.002], ["Ge", 0.4771, 0.781, 0.0069], ["Ge", 0.7571, 0.4842, 0.9911], ["O", 0.7194, 0.0386, 0.5385], ["O", 0.5381, 0.2096, 0.9524], ["O", 0.3904, 0.7877, 0.5683], ["Al", 0.4283, 0.7876, 0.6163], ["Sr", 0.1755, 0.8601, 0.5802], ["O", 0.876, 0.3754, 0.9813], ["Sr", 0.2092, 0.8186, 0.9082], ["Sr", 0.5554, 0.7789, 0.4492], ["Sr", 0.01, 0.7447, 0.4539], ["O", 0.3718, 0.5351, 0.5755], ["Al", 0.8674, 0.0749, 0.8162], ["O", 0.5862, 0.6609, 0.8037], ["Sr", 0.8829, 0.0853, 0.5744], ["O", 0.9683, 0.8833, 0.5929], ["Sr", 0.9373, 0.7463, 0.7155], ["O", 0.1204, 0.1263, 0.418], ["Al", 0.9263, 0.2697, 0.9269], ["O", 0.8061, 0.2792, 0.5859], ["Sr", 0.9076, 0.6021, 0.9165], ["O", 0.9973, 0.1414, 0.9037], ["N", 0.8324, 0.9423, 0.8453], ["O", 0.4845, 0.2069, 0.6558], ["Sr", 0.6918, 0.3275, 0.8518], ["Sr", 0.4712, 0.4958, 0.4869], ["O", 0.2424, 0.228, 0.5061], ["Sr", 0.5318, 0.9333, 0.548], ["O", 0.6359, 0.3999, 0.5139], ["O", 0.283, 0.6762, 0.8601], ["Sr", 0.2817, 0.703, 0.5155], ["O", 0.0921, 0.5007, 0.4274], ["O", 0.7637, 0.7676, 0.9184], ["O", 0.8844, 0.8984, 0.9863], ["O", 0.5081, 0.4344, 0.8426], ["O", 0.8554, 0.4362, 0.6515], ["O", 0.0989, 0.6213, 0.6898], ["Sr", 0.1068, 0.5998, 0.8377], ["O", 0.3595, 0.456, 0.4229], ["Al", 0.5604, 0.5044, 0.8002], ["O", 0.4898, 0.9351, 0.6191], ["Sr", 0.3234, 0.3806, 0.8144], ["N", 0.7172, 0.5355, 0.9471], ["O", 0.2117, 0.4335, 0.8697], ["O", 0.5775, 0.7497, 0.972], ["O", 0.0719, 0.8566, 0.669], ["O", 0.9631, 0.7901, 0.7844], ["O", 0.719, 0.7075, 0.7234], ["Sr", 0.0904, 0.249, 0.8497], ["N", 0.1845, 0.0071, 0.9511], ["Al", 0.1624, 0.3948, 0.9138], ["O", 0.2975, 0.3941, 0.7054], ["O", 0.8401, 0.5334, 0.579], ["Sr", 0.2317, 0.5643, 0.7421], ["Sr", 0.7993, 0.0819, 0.4775], ["Al", 0.9399, 0.8764, 0.6404], ["O", 0.2122, 0.2469, 0.9166], ["Al", 0.2357, 0.5399, 0.4425], ["O", 0.065, 0.8465, 0.8594], ["Sr", 0.1188, 0.0348, 0.4963], ["O", 0.7675, 0.7388, 0.4362], ["Sr", 0.6655, 0.9064, 0.6622], ["Sr", 0.9397, 0.3231, 0.768], ["O", 0.4545, 0.2336, 0.7367], ["Al", 0.6695, 0.1593, 0.9315], ["O", 0.5589, 0.0066, 0.434], ["Sr", 0.2253, 0.4019, 0.5523], ["Sr", 0.6881, 0.7554, 0.8557], ["O", 0.5427, 0.6962, 0.9009], ["N", 0.8879, 0.3731, 0.417], ["O", 0.9561, 0.1929, 0.5086], ["Sr", 0.6892, 0.5909, 0.6664], ["Sr", 0.5734, 0.5988, 0.5687], ["Al", 0.6845, 0.0288, 0.8498], ["Sr", 0.7909, 0.6341, 0.7831], ["Sr", 0.9479, 0.7055, 0.544], ["Sr", 0.1577, 0.9826, 0.8111], ["O", 0.7096, 0.4467, 0.7956], ["Sr", 0.8477, 0.3897, 0.5265], ["O", 0.6315, 0.4232, 0.613], ["Al", 0.9381, 0.8182, 0.8328], ["O", 0.3781, 0.8756, 0.9797], ["Sr", 0.9929, 0.0454, 0.7163], ["Al", 0.6511, 0.6769, 0.9364], ["Sr", 0.3783, 0.137, 0.8827], ["O", 0.2471, 0.4989, 0.4895], ["O", 0.6164, 0.0697, 0.7064], ["Sr", 0.4183, 0.4048, 0.6355], ["Sr", 0.6822, 0.2767, 0.6712], ["N", 0.4393, 0.4949, 0.7651], ["O", 0.6953, 0.2349, 0.4394], ["Sr", 0.9875, 0.5971, 0.6254], ["O", 0.5646, 0.5726, 0.4275], ["O", 0.9239, 0.8512, 0.3888], ["Sr", 0.232, 0.2014, 0.7454], ["N", 0.2813, 0.7289, 0.6335], ["Al", 0.331, 0.159, 0.5399], ["O", 0.039, 0.2439, 0.7156], ["Al", 0.1898, 0.7474, 0.6746], ["Sr", 0.7601, 0.527, 0.4529], ["Sr", 0.4022, 0.5422, 0.8931], ["O", 0.8646, 0.9991, 0.6582], ["O", 0.7214, 0.0368, 0.9571], ["O", 0.3949, 0.8658, 0.4069], ["O", 0.3596, 0.9377, 0.8824], ["O", 0.5181, 0.6904, 0.5055], ["Sr", 0.5949, 0.2503, 0.561], ["O", 0.1368, 0.6409, 0.5704], ["Sr", 0.5108, 0.7069, 0.7413], ["Al", 0.3072, 0.9225, 0.7301], ["O", 0.3895, 0.3806, 0.9779], ["Al", 0.1192, 0.1399, 0.9359], ["O", 0.8559, 0.7488, 0.6518], ["O", 0.5801, 0.932, 0.8335], ["O", 0.3578, 0.0343, 0.6981], ["O", 0.252, 0.0411, 0.5591], ["Al", 0.446, 0.3918, 0.7255], ["N", 0.2423, 0.7007, 0.4393], ["O", 0.3695, 0.2536, 0.5778], ["O", 0.5548, 0.4333, 0.6928], ["O", 0.1124, 0.4452, 0.7874], ["O", 0.8895, 0.6716, 0.8476], ["O", 0.0279, 0.7453, 0.9508], ["N", 0.998, 0.1348, 0.7967], ["O", 0.1898, 0.4697, 0.6204], ["Al", 0.2541, 0.6027, 0.6015], ["O", 0.5553, 0.7056, 0.6295], ["O", 0.215, 0.499, 0.9468], ["O", 0.4671, 0.1182, 0.5198], ["O", 0.2722, 0.1744, 0.8236], ["N", 0.724, 0.1461, 0.8165], ["O", 0.4116, 0.896, 0.7657], ["Al", 0.4778, 0.133, 0.6986], ["O", 0.6161, 0.0913, 0.8907], ["O", 0.0042, 0.3922, 0.9078], ["Sr", 0.9082, 0.9301, 0.9158], ["Sr", 0.3471, 0.0818, 0.6252], ["O", 0.021, 0.2202, 0.9659], ["O", 0.9117, 0.5777, 0.4935], ["Sr", 0.5232, 0.9063, 0.9238], ["Sr", 0.0847, 0.3104, 0.4668], ["O", 0.1779, 0.9916, 0.7455], ["Sr", 0.4905, 0.1891, 0.4588], ["Sr", 0.5645, 0.0581, 0.7742], ["O", 0.0968, 0.8275, 0.5117], ["O", 0.2819, 0.7762, 0.7136], ["Sr", 0.1002, 0.3968, 0.6751], ["Al", 0.7871, 0.4169, 0.6073], ["O", 0.971, 0.9765, 0.4479], ["Sr", 0.4155, 0.8085, 0.8306], ["O", 0.7777, 0.2571, 0.9168]]}, "structure_after_r2scan": {"lattice_angstrom": [[11.361, 0.0, 0.0], [0.0, 11.361, 0.0], [0.0, 0.0, 36.07]], "sites_fractional": [["Ge", 0.0041, 0.0148, 0.4004], ["Ge", 0.2367, 0.2282, 0.4069], ["Ge", 0.9989, 0.4621, 0.3876], ["Ge", 0.2798, 0.7712, 0.3969], ["Ge", 0.4979, 0.988, 0.3943], ["Ge", 0.7757, 0.2763, 0.3988], ["Ge", 0.4764, 0.5109, 0.3949], ["Ge", 0.7911, 0.7714, 0.391], ["Ge", 0.1449, 0.3512, 0.3532], ["Ge", 0.372, 0.1308, 0.3581], ["Ge", 0.1315, 0.8835, 0.3576], ["Ge", 0.3727, 0.6352, 0.3505], ["Ge", 0.6188, 0.3755, 0.358], ["Ge", 0.8769, 0.1287, 0.3566], ["Ge", 0.6338, 0.8752, 0.3545], ["Ge", 0.8847, 0.6162, 0.3528], ["Ge", 0.0011, 0.2485, 0.3153], ["Ge", 0.2548, 0.0031, 0.3167], ["Ge", 0.0074, 0.7539, 0.3167], ["Ge", 0.2488, 0.4979, 0.3151], ["Ge", 0.4997, 0.2491, 0.3169], ["Ge", 0.7545, 0.0039, 0.316], ["Ge", 0.5061, 0.7543, 0.3146], ["Ge", 0.7459, 0.498, 0.3165], ["Ge", 0.125, 0.125, 0.2756], ["Ge", 0.375, 0.375, 0.2756], ["Ge", 0.125, 0.625, 0.2756], ["Ge", 0.375, 0.875, 0.2756], ["Ge", 0.625, 0.125, 0.2756], ["Ge", 0.875, 0.375, 0.2756], ["Ge", 0.625, 0.625, 0.2756], ["Ge", 0.875, 0.875, 0.2756], ["Ge", 0.0, 0.0, 0.2362], ["Ge", 0.25, 0.25, 0.2362], ["Ge", 0.0, 0.5, 0.2362], ["Ge", 0.25, 0.75, 0.2362], ["Ge", 0.5, 0.0, 0.2362], ["Ge", 0.75, 0.25, 0.2362], ["Ge", 0.5, 0.5, 0.2362], ["Ge", 0.75, 0.75, 0.2362], ["Ge", 0.125, 0.375, 0.1969], ["Ge", 0.375, 0.125, 0.1969], ["Ge", 0.125, 0.875, 0.1969], ["Ge", 0.375, 0.625, 0.1969], ["Ge", 0.625, 0.375, 0.1969], ["Ge", 0.875, 0.125, 0.1969], ["Ge", 0.625, 0.875, 0.1969], ["Ge", 0.875, 0.625, 0.1969], ["Ge", 0.0, 0.25, 0.1575], ["Ge", 0.25, 0.0, 0.1575], ["Ge", 0.0, 0.75, 0.1575], ["Ge", 0.25, 0.5, 0.1575], ["Ge", 0.5, 0.25, 0.1575], ["Ge", 0.75, 0.0, 0.1575], ["Ge", 0.5, 0.75, 0.1575], ["Ge", 0.75, 0.5, 0.1575], ["Ge", 0.125, 0.125, 0.1181], ["Ge", 0.375, 0.375, 0.1181], ["Ge", 0.125, 0.625, 0.1181], ["Ge", 0.375, 0.875, 0.1181], ["Ge", 0.625, 0.125, 0.1181], ["Ge", 0.875, 0.375, 0.1181], ["Ge", 0.625, 0.625, 0.1181], ["Ge", 0.875, 0.875, 0.1181], ["Ge", 0.001, 1.0, 0.0786], ["Ge", 0.249, 0.2491, 0.0777], ["Ge", 0.9958, 0.5105, 0.0774], ["Ge", 0.2455, 0.7476, 0.0781], ["Ge", 0.4924, 0.0123, 0.0795], ["Ge", 0.7413, 0.255, 0.0797], ["Ge", 0.4974, 0.5013, 0.0769], ["Ge", 0.7498, 0.7488, 0.0782], ["Ge", 0.1254, 0.3821, 0.0403], ["Ge", 0.365, 0.1227, 0.0351], ["Ge", 0.1235, 0.8729, 0.0384], ["Ge", 0.3631, 0.6194, 0.0365], ["Ge", 0.622, 0.3759, 0.0368], ["Ge", 0.8647, 0.1258, 0.0432], ["Ge", 0.6201, 0.8848, 0.0446], ["Ge", 0.8652, 0.6246, 0.0341], ["Ge", 0.9667, 0.2789, 0.01], ["Ge", 0.2522, 0.9781, 0.9951], ["Ge", 0.9788, 0.775, 0.9973], ["Ge", 0.2639, 0.4685, 0.9941], ["Ge", 0.4815, 0.2644, 0.9977], ["Ge", 0.7605, 0.986, 0.003], ["Ge", 0.4746, 0.7796, 0.0089], ["Ge", 0.7514, 0.4824, 0.993], ["O", 0.6777, 0.0518, 0.5367], ["O", 0.5325, 0.206, 0.9551], ["O", 0.3652, 0.786, 0.57], ["Al", 0.3913, 0.7981, 0.6186], ["Sr", 0.1353, 0.859, 0.5788], ["O", 0.8682, 0.3716, 0.984], ["Sr", 0.1927, 0.819, 0.9084], ["Sr", 0.5552, 0.7784, 0.4521], ["Sr", 0.0204, 0.7696, 0.4486], ["O", 0.3442, 0.5384, 0.581], ["Al", 0.8488, 0.0723, 0.817], ["O", 0.5694, 0.653, 0.8071], ["Sr", 0.8411, 0.0815, 0.5766], ["O", 0.9292, 0.8454, 0.5924], ["Sr", 0.9032, 0.7501, 0.7178], ["O", 0.1187, 0.1238, 0.4165], ["Al", 0.9174, 0.2642, 0.9283], ["O", 0.7628, 0.2756, 0.5917], ["Sr", 0.8969, 0.6007, 0.9175], ["O", 0.9895, 0.1366, 0.9053], ["N", 0.815, 0.9397, 0.8466], ["O", 0.4607, 0.2058, 0.6557], ["Sr", 0.6736, 0.3208, 0.8541], ["Sr", 0.4559, 0.4985, 0.4882], ["O", 0.1942, 0.2417, 0.5133], ["Sr", 0.4982, 0.9378, 0.5487], ["O", 0.5858, 0.3548, 0.5111], ["O", 0.2657, 0.6756, 0.8618], ["Sr", 0.2644, 0.7062, 0.5165], ["O", 0.0855, 0.5187, 0.4254], ["O", 0.7527, 0.764, 0.9193], ["O", 0.8794, 0.8964, 0.9876], ["O", 0.4891, 0.4255, 0.844], ["O", 0.8246, 0.4483, 0.6514], ["O", 0.0623, 0.6287, 0.6905], ["Sr", 0.0915, 0.598, 0.8377], ["O", 0.3542, 0.4653, 0.4231], ["Al", 0.5413, 0.4977, 0.802], ["O", 0.4543, 0.945, 0.6181], ["Sr", 0.3039, 0.3774, 0.8151], ["N", 0.7097, 0.5321, 0.949], ["O", 0.1968, 0.4333, 0.8709], ["O", 0.5737, 0.7503, 0.9736], ["O", 0.03, 0.8639, 0.669], ["O", 0.9443, 0.7861, 0.7858], ["O", 0.6968, 0.6929, 0.7291], ["Sr", 0.0729, 0.2482, 0.8505], ["N", 0.1811, 0.0061, 0.9528], ["Al", 0.1514, 0.3927, 0.915], ["O", 0.2713, 0.3982, 0.706], ["O", 0.8133, 0.5277, 0.5765], ["Sr", 0.2063, 0.5667, 0.741], ["Sr", 0.781, 0.0664, 0.4766], ["Al", 0.8985, 0.8747, 0.6391], ["O", 0.2032, 0.2458, 0.9181], ["Al", 0.2296, 0.5476, 0.442], ["O", 0.0501, 0.8472, 0.8594], ["Sr", 0.0893, 0.0531, 0.4998], ["O", 0.7755, 0.7398, 0.4393], ["Sr", 0.6263, 0.9147, 0.6601], ["Sr", 0.9031, 0.3152, 0.7698], ["O", 0.4219, 0.2326, 0.7375], ["Al", 0.6601, 0.1542, 0.9328], ["O", 0.5626, 0.0085, 0.4385], ["Sr", 0.1921, 0.4135, 0.556], ["Sr", 0.6717, 0.7536, 0.8571], ["O", 0.5301, 0.6908, 0.9032], ["N", 0.8932, 0.3742, 0.4133], ["O", 0.9189, 0.1796, 0.5126], ["Sr", 0.6556, 0.5924, 0.6697], ["Sr", 0.5361, 0.616, 0.5747], ["Al", 0.6673, 0.0251, 0.8501], ["Sr", 0.7765, 0.6228, 0.7864], ["Sr", 0.9317, 0.6723, 0.5373], ["Sr", 0.137, 0.9821, 0.8084], ["O", 0.6908, 0.4381, 0.7979], ["Sr", 0.7973, 0.3549, 0.5276], ["O", 0.5997, 0.4381, 0.6135], ["Al", 0.9217, 0.8164, 0.8338], ["O", 0.3741, 0.8745, 0.9826], ["Sr", 0.9699, 0.0478, 0.71], ["Al", 0.6413, 0.6729, 0.9378], ["Sr", 0.3642, 0.1347, 0.8828], ["O", 0.2325, 0.5056, 0.489], ["O", 0.5928, 0.0742, 0.7082], ["Sr", 0.3846, 0.4062, 0.6387], ["Sr", 0.6594, 0.2746, 0.6694], ["N", 0.4187, 0.4946, 0.7667], ["O", 0.7084, 0.2381, 0.4409], ["Sr", 0.9488, 0.6149, 0.6243], ["O", 0.5648, 0.5734, 0.4298], ["O", 0.9152, 0.8633, 0.3877], ["Sr", 0.1947, 0.2154, 0.747], ["N", 0.2415, 0.7417, 0.634], ["Al", 0.2845, 0.1667, 0.5454], ["O", 0.0032, 0.2479, 0.7151], ["Al", 0.1511, 0.7559, 0.6757], ["Sr", 0.7679, 0.5221, 0.4479], ["Sr", 0.3866, 0.5408, 0.8934], ["O", 0.8296, 0.0102, 0.6479], ["O", 0.7144, 0.0323, 0.9582], ["O", 0.4004, 0.8694, 0.4081], ["O", 0.3472, 0.9348, 0.8844], ["O", 0.5061, 0.6918, 0.5082], ["Sr", 0.5481, 0.2457, 0.5684], ["O", 0.1159, 0.638, 0.5683], ["Sr", 0.4937, 0.7063, 0.7463], ["Al", 0.2789, 0.9268, 0.73], ["O", 0.3833, 0.376, 0.9807], ["Al", 0.1119, 0.1373, 0.9374], ["O", 0.8096, 0.7587, 0.6561], ["O", 0.5615, 0.9284, 0.8347], ["O", 0.3402, 0.0277, 0.697], ["O", 0.2007, 0.0509, 0.5645], ["Al", 0.4207, 0.3913, 0.7268], ["N", 0.2459, 0.7082, 0.4404], ["O", 0.3284, 0.259, 0.583], ["O", 0.5297, 0.4275, 0.6939], ["O", 0.0925, 0.4371, 0.7878], ["O", 0.8756, 0.6696, 0.8495], ["O", 0.0193, 0.7436, 0.9514], ["N", 0.9791, 0.1365, 0.799], ["O", 0.1536, 0.4808, 0.6232], ["Al", 0.2233, 0.6093, 0.6041], ["O", 0.5169, 0.7197, 0.6355], ["O", 0.2084, 0.4942, 0.9485], ["O", 0.4171, 0.1172, 0.5254], ["O", 0.2541, 0.1702, 0.8249], ["N", 0.7046, 0.143, 0.8168], ["O", 0.3762, 0.8992, 0.7679], ["Al", 0.4527, 0.1346, 0.699], ["O", 0.6038, 0.0874, 0.8922], ["O", 0.9935, 0.3884, 0.9101], ["Sr", 0.8935, 0.9282, 0.9155], ["Sr", 0.308, 0.0857, 0.6282], ["O", 0.0118, 0.2153, 0.9674], ["O", 0.9095, 0.5082, 0.4949], ["Sr", 0.5103, 0.9026, 0.9249], ["Sr", 0.049, 0.3521, 0.4738], ["O", 0.1509, 0.0054, 0.7427], ["Sr", 0.5057, 0.1946, 0.4712], ["Sr", 0.5336, 0.0637, 0.7756], ["O", 0.0743, 0.8249, 0.5095], ["O", 0.2421, 0.782, 0.7149], ["Sr", 0.056, 0.409, 0.6756], ["Al", 0.7549, 0.4232, 0.6077], ["O", 0.9641, 0.9847, 0.4467], ["Sr", 0.3946, 0.8093, 0.8319], ["O", 0.769, 0.2513, 0.9185]]}, "definitions": "The barrier for holes is the channel's valence edge less the insulator's, and that for electrons is the insulator's conduction edge less the channel's. By our own rule, the glass's valence edge passes over one filled level for every 20 anions, which in oxides usually puts it 0.2 to 0.7 eV under the highest, and with nitrogen can put it further. Its conduction edge passes over up to as many empty levels that are spread over fewer than ten atoms.", "run_times": ["r²SCAN and HSE06 on the channel's crystal in our DFT code (8 atoms): 44 s on 16 vCPUs (Intel Xeon).", "melt, quench and vibrations of the glass with PET-MAD, 6 runs (111 atoms): 1,860 to 1,926 s each on 4 vCPUs (AMD EPYC).", "r²SCAN relaxation of the glass in our DFT code, 6 runs (111 atoms): 168 to 1,199 s each on 16 vCPUs (Intel Xeon).", "levels of the glass in our DFT code, once with HSE06 and twice with dielectric-dependent PBE0, 6 runs (111 atoms): 402 to 811 s each on 16 vCPUs (Intel Xeon).", "melt and quench of the insulator on the channel with PET-MAD, 10 runs (237 atoms): 472 to 1,606 s each on 16 vCPUs (AMD EPYC, Intel Xeon).", "r²SCAN relaxation of the stack in our DFT code, 10 runs (237 atoms): 484 to 1,150 s each on 16 vCPUs (AMD EPYC, Intel Xeon)."]}